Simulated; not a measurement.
{"formula": "Cd5TeSe4", "space_group": "P3m1", "property": "Raman spectrum", "method": {"name": "harmonic modes at Γ, from force constants by displacements in r²SCAN+rVV10, and Born charges and Raman tensors by perturbation theory in r²SCAN, with Placzek's formula for a powder's areas at 532 nm and 300 K, off resonance", "program": "The DFT code, with our own scripts for the modes, their symmetries and their areas", "known_error": "In our tests on 40 insulators, half of 110 measured Raman lines were met within 1.4%, and nine in ten within 7%."}, "notes": ["Strongest means of largest area. Widths aren't calculated, and a narrow line may stand taller.", "Only a few kinds of bond are examined in naming a mode's motion, so it may also stretch others.", "Polar modes are given at their transverse frequencies, with only the Raman area that is scattered within about 15 cm⁻¹ of those. Their longitudinal and oblique waves scatter at other frequencies, and are left out of the lines, the total and the shares.", "Stability away from Γ wasn't calculated.", "The values leave out spin–orbit coupling.", "The remaining notes are on the crystal's structure and ground state.", "The ground state's band edges weren't searched for again with spin–orbit coupling, so its gap with that may be too wide. The ground state's two gaps alone don't show whether spin–orbit coupling has inverted the bands.", "With spin–orbit coupling a gap in r²SCAN+rVV10 is usually too narrow, unless the bands are inverted, so it needn't be nearer the real one than the gap without."], "caution": "Some of these results are doubtful; see the notes after them.", "values": {"lines_allowed_by_symmetry": 38, "strongest_line_cm-1": null, "strongest_line_percent_of_area": null, "strongest_line_efficiency_1e-9_per_cm_per_sr": null, "total_efficiency_1e-9_per_cm_per_sr": null, "lines": [{"frequency_cm-1": 13, "symmetry": "E", "area_percent_of_strongest": null, "kinetic_energy_and_motion": "Cd 56%, Se 30%"}, {"frequency_cm-1": 13, "symmetry": "E", "area_percent_of_strongest": null, "kinetic_energy_and_motion": "Cd 56%, Se 29%, Te 16%"}, {"frequency_cm-1": 21, "symmetry": "E", "area_percent_of_strongest": null, "kinetic_energy_and_motion": "Cd 55%, Te 25%, Se 20%"}, {"frequency_cm-1": 23, "symmetry": "E", "area_percent_of_strongest": null, "kinetic_energy_and_motion": "Cd 59%, Se 33%"}, {"frequency_cm-1": 26, "symmetry": "E", "area_percent_of_strongest": null, "kinetic_energy_and_motion": "Cd 59%, Se 22%, Te 19%"}, {"frequency_cm-1": 28, "symmetry": "E", "area_percent_of_strongest": null, "kinetic_energy_and_motion": "Cd 61%, Se 32%"}, {"frequency_cm-1": 30, "symmetry": "E", "area_percent_of_strongest": null, "kinetic_energy_and_motion": "Cd 63%, Se 36%"}, {"frequency_cm-1": 32, "symmetry": "E", "area_percent_of_strongest": null, "kinetic_energy_and_motion": "Cd 64%, Se 35%"}, {"frequency_cm-1": 33, "symmetry": "E", "area_percent_of_strongest": null, "kinetic_energy_and_motion": "Cd 65%, Se 35%"}, {"frequency_cm-1": 35, "symmetry": "A1", "area_percent_of_strongest": null, "kinetic_energy_and_motion": "Cd 56%, Se 29%"}, {"frequency_cm-1": 35, "symmetry": "A1", "area_percent_of_strongest": null, "kinetic_energy_and_motion": "Cd 58%, Se 33%"}, {"frequency_cm-1": 66, "symmetry": "A1", "area_percent_of_strongest": null, "kinetic_energy_and_motion": "Cd 58%, Se 22%, Te 21%"}, {"frequency_cm-1": 69, "symmetry": "A1", "area_percent_of_strongest": null, "kinetic_energy_and_motion": "Cd 63%, Se 34%"}, {"frequency_cm-1": 92, "symmetry": "A1", "area_percent_of_strongest": null, "kinetic_energy_and_motion": "Cd 66%, Se 23%"}, {"frequency_cm-1": 96, "symmetry": "A1", "area_percent_of_strongest": null, "kinetic_energy_and_motion": "Cd 70%, Se 28%"}, {"frequency_cm-1": 112, "symmetry": "A1", "area_percent_of_strongest": null, "kinetic_energy_and_motion": "Cd 76%, Se 18%"}, {"frequency_cm-1": 113, "symmetry": "A1", "area_percent_of_strongest": null, "kinetic_energy_and_motion": "Cd 78%, Se 19%"}, {"frequency_cm-1": 120, "symmetry": "A1", "area_percent_of_strongest": null, "kinetic_energy_and_motion": "Cd 82%"}, {"frequency_cm-1": 153, "symmetry": "A1", "area_percent_of_strongest": null, "kinetic_energy_and_motion": "Te 48%, Cd 39%; stretches Cd–Te"}, {"frequency_cm-1": 153, "symmetry": "E", "area_percent_of_strongest": null, "kinetic_energy_and_motion": "Cd 51%, Te 49%; stretches Cd–Te"}, {"frequency_cm-1": 153, "symmetry": "E", "area_percent_of_strongest": null, "kinetic_energy_and_motion": "Cd 51%, Te 49%; stretches Cd–Te"}, {"frequency_cm-1": 165, "symmetry": "E", "area_percent_of_strongest": null, "kinetic_energy_and_motion": "Se 59%, Cd 41%; stretches Cd–Se"}, {"frequency_cm-1": 165, "symmetry": "A1", "area_percent_of_strongest": null, "kinetic_energy_and_motion": "Te 52%, Cd 41%; stretches Cd–Te"}, {"frequency_cm-1": 165, "symmetry": "E", "area_percent_of_strongest": null, "kinetic_energy_and_motion": "Se 60%, Cd 40%; stretches Cd–Se"}, {"frequency_cm-1": 165, "symmetry": "E", "area_percent_of_strongest": null, "kinetic_energy_and_motion": "Se 61%, Cd 39%; stretches Cd–Se"}, {"frequency_cm-1": 166, "symmetry": "E", "area_percent_of_strongest": null, "kinetic_energy_and_motion": "Se 62%, Cd 38%; stretches Cd–Se"}, {"frequency_cm-1": 166, "symmetry": "E", "area_percent_of_strongest": null, "kinetic_energy_and_motion": "Se 62%, Cd 38%; stretches Cd–Se"}, {"frequency_cm-1": 167, "symmetry": "E", "area_percent_of_strongest": null, "kinetic_energy_and_motion": "Se 63%, Cd 36%; stretches Cd–Se"}, {"frequency_cm-1": 168, "symmetry": "E", "area_percent_of_strongest": null, "kinetic_energy_and_motion": "Se 64%, Cd 36%; stretches Cd–Se"}, {"frequency_cm-1": 168, "symmetry": "E", "area_percent_of_strongest": null, "kinetic_energy_and_motion": "Se 65%, Cd 35%; stretches Cd–Se"}, {"frequency_cm-1": 172, "symmetry": "A1", "area_percent_of_strongest": null, "kinetic_energy_and_motion": "Se 56%, Cd 33%; stretches Cd–Se"}, {"frequency_cm-1": 188, "symmetry": "A1", "area_percent_of_strongest": null, "kinetic_energy_and_motion": "Se 81%, Cd 19%; stretches Cd–Se"}, {"frequency_cm-1": 190, "symmetry": "A1", "area_percent_of_strongest": null, "kinetic_energy_and_motion": "Se 76%, Cd 24%; stretches Cd–Se"}, {"frequency_cm-1": 193, "symmetry": "A1", "area_percent_of_strongest": null, "kinetic_energy_and_motion": "Se 70%, Cd 30%; stretches Cd–Se"}, {"frequency_cm-1": 197, "symmetry": "A1", "area_percent_of_strongest": null, "kinetic_energy_and_motion": "Se 65%, Cd 35%; stretches Cd–Se"}, {"frequency_cm-1": 199, "symmetry": "A1", "area_percent_of_strongest": null, "kinetic_energy_and_motion": "Se 62%, Cd 37%; stretches Cd–Se"}, {"frequency_cm-1": 200, "symmetry": "A1", "area_percent_of_strongest": null, "kinetic_energy_and_motion": "Se 60%, Cd 39%; stretches Cd–Se"}, {"frequency_cm-1": 201, "symmetry": "A1", "area_percent_of_strongest": null, "kinetic_energy_and_motion": "Se 59%, Cd 40%; stretches Cd–Se"}], "optical_modes_by_where_symmetry_allows_them": {"Raman and infrared": "19A1 + 19E"}, "mean_electronic_permittivity": 6.67}, "structure": {"cell": {"a": 4.374, "c": 35.711}, "sites": [["Cd", "1a", 0, 0, 0], ["Cd", "1a", 0, 0, 0.1949], ["Cd", "1a", 0, 0, 0.3898], ["Cd", "1a", 0, 0, 0.5847], ["Cd", "1a", 0, 0, 0.7922], ["Cd", "1b", "1/3", "2/3", 0.0975], ["Cd", "1b", "1/3", "2/3", 0.2923], ["Cd", "1b", "1/3", "2/3", 0.4872], ["Cd", "1b", "1/3", "2/3", 0.6817], ["Cd", "1b", "1/3", "2/3", 0.8895], ["Te", "1a", 0, 0, 0.7133], ["Te", "1a", 0, 0, 0.921], ["Se", "1a", 0, 0, 0.1207], ["Se", "1a", 0, 0, 0.3155], ["Se", "1a", 0, 0, 0.5104], ["Se", "1b", "1/3", "2/3", 0.0233], ["Se", "1b", "1/3", "2/3", 0.2181], ["Se", "1b", "1/3", "2/3", 0.413], ["Se", "1b", "1/3", "2/3", 0.6078], ["Se", "1b", "1/3", "2/3", 0.8156]], "relaxed_in": "r²SCAN+rVV10", "starting_structure": "a calculated one from the Alexandria database"}, "ground_state": {"method": "r²SCAN+rVV10", "program": "dft", "energy_above_hull_meV_per_atom": 12, "magnetic_order": "none"}, "notes_on_the_results": {"notes": ["In r²SCAN+rVV10 the least direct gap is only 0.43 eV, under our limit of 0.7 eV, below which a response of third order depends strongly on the gap, and may not be converged. So the lines' areas are unsettled, and nothing that rests on them counts as a value.", "Its lines under 50 cm⁻¹ aren't counted among the strongest, in the shares or in the efficiencies. They lie close to the laser's own line, and their areas go nearly as the inverse square of an unsure frequency. As calculated, and in percent of the strongest line above 50 cm⁻¹, those areas are under 1 at 13, under 1 at 13, under 1 at 21, under 1 at 23, 1 at 26, under 1 at 28, under 1 at 30, under 1 at 32, 1 at 33, 2 at 35 and 22 at 35 cm⁻¹.", "By the unsettled areas, the line of largest area above 50 cm⁻¹, at 201 cm⁻¹ and of symmetry A1, has an efficiency of 948 × 10⁻⁹ per cm and steradian, and 41% of the area of all the transverse lines above 50 cm⁻¹. Together, they have 2288 × 10⁻⁹ per cm and steradian.", "In the vibration at 201 cm⁻¹, with the largest move of an atom taken as 0.1 Å, the first-order changes of length include −0.10 to +0.16 Å for Cd–Se (2.64 to 2.66 Å long, and changing most at 2.64) and −0.03 to +0.02 Å for Cd–Te (2.77 to 2.82 Å long, and changing most at 2.77).", "For the three strongest lines above 50 cm⁻¹ by the unsettled areas, the sites with at least 15% of the kinetic energy are: Se7 (26%) in the A1 line at 201 cm⁻¹; none in the A1 line at 120 cm⁻¹; Se5 (18%) and Se4 (16%) in the A1 line at 197 cm⁻¹. An element's sites are numbered in the structure's order.", "With a least direct gap of only 0.43 eV in r²SCAN+rVV10, the Raman strengths are rough, and in our test a gap of 1.2 eV gave ZnO the wrong strongest line. They grow fast as a gap narrows, so any error in the gap shows in them, and a laser of 2.33 eV that is near the real gap, or above it, gives other strengths, by resonance.", "The lowest frequency is too near zero to tell whether the crystal would distort, since for such a vibration a real one under 20 cm⁻¹ can't be told from an imaginary one.", "The remaining notes are on the crystal's structure and ground state.", "In r²SCAN+rVV10, a gap as narrow as this crystal's is often half the real one, or less."]}, "run_times": {"this_property": ["r²SCAN+rVV10 finite-difference Γ-point phonons with their ground state (20 atoms, 144 k-points): 17 min on 16 vCPUs (AMD EPYC).", "r²SCAN DFPT permittivity and Born charges with their ground state (20 atoms, 144 k-points, further k-points of its own for the field's response): 3.2 min on 16 vCPUs (AMD EPYC).", "r²SCAN DFPT Raman tensors and χ⁽²⁾ with their ground state (20 atoms, 36 k-points, 200-point k-mesh for the density and further k-points of its own for the field's response): 65 min on 16 vCPUs (Intel Xeon).", "Together these used 23 vCPU-hours."]}}